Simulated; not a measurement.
{"formula": "NiPd3P2", "space_group": "Ibam", "property": "band gap", "method": {"name": "HSE06, without phonons or spin–orbit coupling", "program": "dft", "known_error": "In our tests HSE06 closed several narrow gaps, of up to 0.3 eV, and an optical one of 0.75 eV. A zero can also be false where the real crystal has a lower symmetry."}, "structure": {"cell": {"a": 5.718, "b": 11.557, "c": 5.113}, "sites": [["Ni", "4a", 0, 0, 0.25], ["Pd", "4b", 0.5, 0, 0.25], ["Pd", "8j", 0.2048, 0.1877, 0], ["P", "8j", 0.2224, 0.8826, 0]], "relaxed_in": "r²SCAN", "starting_structure": "a calculated one from the Alexandria database"}, "values": {"band_gap_eV": 0.0}, "ground_state": {"method": "r²SCAN", "program": "dft", "energy_above_hull_meV_per_atom": 79, "band_gap_eV": 0.0, "magnetic_order": "none"}, "run_times": {"this_property": ["HSE06 single point with band energies (12 atoms, 135 k-points, bands at 9 k-points): 50 s on 16 vCPUs (AMD EPYC)."]}}